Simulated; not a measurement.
{"formula": "Zn2Te3O7(TeO3)", "space_group": "Pnma", "property": "orbital make-up of the electronic states", "method": {"name": "r²SCAN, with Löwdin's projections of the states", "program": "our DFT code", "known_error": "In our tests on 61 crystals, our DFT code and VASP agreed within 0.05 eV on a centre and 1 point on a share nine times in ten, but another choice of orbitals often changes a share by 10 to 60% of itself, and typically moves a centre by 0.1 eV, or by 0.3 for an early metal's d and 0.7 for a metal's p."}, "notes": ["Our DFT code projects the states on free atoms' orbitals, made orthogonal by Löwdin's method, and our own script averages over energy, so counts and shares are approximate.", "A shell's centre is the mean energy of the middle 80% of its filled states, over all its element's atoms, and its marks are the means around their 10% and 90% points. Its count includes its share of the bonds, so a formally empty shell has one too.", "What a shell has below the lowest energy that is counted, as in the 2s bands of N, O and F, is left out, so its count can be short.", "In our tests against measurement (in arXiv:1505.05245 and arXiv:2007.11150), r²SCAN put the d states of Zn and Cd 1.6 to 3.2 eV too high.", "Energies are from the valence-band top, and states are counted down to −12 eV, or −17 for Zn 3d and Te 5s. A shell may have gaps between its marks, so its centre is a mean and needn't be a level. Weight in a distant band can pull a mark far out, and the centre too.", "The shares of the highest filled and the lowest empty state are means over any states that are degenerate with them. Those within 0.3 eV can differ, since a flatter band nearby can outweigh that state.", "The rest of the states lies in shells that aren't named, such as most elements' outer s, or in no orbital, as between the atoms. Most metals' empty p shells aren't projected on, so their neighbours' counts and shares take in part of that weight.", "These states are calculated without spin–orbit coupling, which would split Te 5p.", "The remaining notes are on the crystal's structure and ground state.", "The gap in r²SCAN is typically 20 to 30% too narrow, by our tests."], "structure": {"cell": {"a": 9.077, "b": 12.122, "c": 8.551}, "sites": [["Zn", "8d", 0.0128, 0.1229, 0.0221], ["Te", "4c", 0.1083, 0.25, 0.703], ["Te", "4c", 0.3299, 0.25, 0.1773], ["Te", "8d", 0.1477, 0.5143, 0.3372], ["O", "4c", 0.1217, 0.25, 0.1633], ["O", "4c", 0.4742, 0.25, 0.6281], ["O", "8d", 0.0074, 0.628, 0.3979], ["O", "8d", 0.1173, 0.5127, 0.1194], ["O", "8d", 0.1533, 0.63, 0.8166], ["O", "8d", 0.1944, 0.1141, 0.8536]], "relaxed_in": "r²SCAN", "starting_structure": "a calculated one from the Materials Project"}, "values": {"filled_shells": {"Zn 3d": {"electrons_per_atom": 9.9, "centre_eV": -4.48, "lower_mark_eV": -5.6, "upper_mark_eV": -2.4}, "Te 5s": {"electrons_per_atom": 1.4, "centre_eV": -8.2, "lower_mark_eV": -11.4, "upper_mark_eV": -1.0}, "Te 5p": {"electrons_per_atom": 1.9, "centre_eV": -4.45, "lower_mark_eV": -6.9, "upper_mark_eV": -1.2}, "O 2p": {"electrons_per_atom": 5.1, "centre_eV": -3.06, "lower_mark_eV": -6.7, "upper_mark_eV": -0.9}}, "shares_within_0.3_eV_of_the_valence_band_top_percent": {"O 2p": 64, "Te 5p": 16, "Te 5s": 14, "Zn 3d": 3, "the rest": 3}, "shares_within_0.3_eV_of_the_conduction_band_bottom_percent": {"Te 5p": 64, "O 2p": 16, "Te 5s": 1, "the rest": 20}, "shares_of_the_highest_filled_state_percent": {"O 2p": 65, "Te 5p": 15, "Te 5s": 14, "Zn 3d": 3, "the rest": 3}, "shares_of_the_lowest_empty_state_percent": {"Te 5p": 66, "O 2p": 16, "the rest": 17}}, "ground_state": {"method": "r²SCAN", "program": "our DFT code", "energy_above_hull_meV_per_atom": 17, "magnetic_order": "none"}, "run_times": {"this_property": ["Our DFT code, r²SCAN single point with density of states (64 atoms, 3×3×3 k-mesh, 210-point k-mesh for the density of states): 5.9 min on 16 vCPUs (Intel Xeon)."]}}